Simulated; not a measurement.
{"formula": "Cs2PaNpSe6", "space_group": "Fm-3m", "property": "electric field gradients and quadrupole couplings", "method": {"name": "r²SCAN+rVV10", "program": "dft", "known_error": "In our tests on 74 crystals, none a known magnet or with a U, 83 quadrupole couplings lay typically 10% from the measured ones, but small ones can be far off, and in four salts with nearly degenerate d orbitals Fe's Mössbauer splittings were mostly 1.6 to 3 times too large."}, "notes": ["The gradients are for atoms at rest. Vzz is the tensor's principal value of largest size. A coupling is the size of eQVzz/h, for the isotope's tabulated quadrupole moment Q (Stone, IAEA, INDC(NDS)-0833, 2021).", "Spin–orbit coupling is left out, which can move the gradients at and beside Pa and Np. In our tests it moved some heavy elements' by next to nothing, and Bi's in Bi₂Se₃ by over half.", "The gradients are those of the magnetic state, whose order, uneven filling of the orbitals or slight distortion can give a site a gradient or an asymmetry that the structure's symmetry forbids. Where it makes a site's atoms differ, the largest is given. An NQR line leaves out the hyperfine field of that order, which would split it.", "The remaining notes are on the crystal's structure and ground state.", "Few compounds of Pa have been made, so a missing competing phase is likelier than usual.", "A partly filled 5f shell has several states in r²SCAN, and a calculation can end in one that is up to 0.1 eV per atom above the lowest, with another gap and another ranking of the magnetic orders.", "The ground state's moments on neptunium are the spins alone, without the orbital moments that spin–orbit coupling brings. The real moments on neptunium, and their order, may be quite different, or they may vanish.", "r²SCAN puts the filled 5f levels of protactinium and neptunium too high and the empty ones too low, which can close a gap.", "r²SCAN+rVV10 can give a metal moments that are too large, or that the real one lacks, and can choose the wrong order."], "caution": "Some of these results are doubtful; see the notes after them.", "values": {"sites": {"Cs": {"Vzz_1e21_V_per_m2": 0.02}, "Pa": {"Vzz_1e21_V_per_m2": null}, "Np": {"Vzz_1e21_V_per_m2": null}, "Se": {"Vzz_1e21_V_per_m2": -5.8, "asymmetry": 0.0, "Vzz_axis": "along ⟨100⟩ (along its bonds to Np and Pa)"}}}, "structure": {"cell": {"a": 11.005}, "sites": [["Cs", "8c", 0.25, 0.25, 0.25], ["Pa", "4a", 0, 0, 0], ["Np", "4b", 0.5, 0.5, 0.5], ["Se", "24e", 0.2486, 0, 0]], "relaxed_in": "r²SCAN+rVV10", "starting_structure": "a calculated one from the Alexandria database"}, "ground_state": {"method": "r²SCAN+rVV10", "program": "dft", "energy_above_hull_meV_per_atom": 46, "magnetic_order": "antiferromagnetic", "kind_of_order_is_decided_in_this_method": false}, "notes_on_the_results": {"notes": ["In 10²¹ V/m², Vzz comes out as −0.04 (asymmetry 0.00) at Pa and −0.63 (asymmetry 0.00) at Np. That isn't given as a value, since the f shell may be partly filled, and this calculation can't be relied on for which of its orbitals are filled.", "Among the atoms of Se, Vzz lies along 3 different directions.", "By Löwdin's projections, Se's p orbital along the axis of Vzz holds 1.43 electrons, and the two across it 1.48 each on average. These counts move charge from anions to cations, so they compare only between sites with like neighbours, and to about 0.03 electron. In our tests an imbalance of under 0.2 electron followed the gradient poorly.", "At Cs, a coarser mesh of k-points may change the gradient by up to a quarter, or by 0.04 × 10²¹ V/m² where it is small.", "At Cs the asymmetry comes out as 0.00, and 133Cs's coupling and highest NQR line as 0.0013 and 0.0003 MHz. Only Vzz is given as a value, and it shows only that the gradient is near zero, since in a metal so small a one may be mostly the k-mesh's noise.", "The remaining notes are on the crystal's structure and ground state.", "Its orders lie further apart than couplings of spins could put them, mostly by their fillings of the 5f orbitals, so the order is in doubt."]}, "run_times": {"this_property": ["r²SCAN+rVV10 single point with electric field gradients, 2 runs (20 atoms, spin-polarised): 2.4 min (196 k-points) and 4.2 min (256 k-points) on 16 vCPUs (Intel Xeon).", "r²SCAN+rVV10 single point (20 atoms, 196 k-points, spin-polarised): 2.9 min on 16 vCPUs (Intel Xeon).", "Together these used 2.5 vCPU-hours."]}}